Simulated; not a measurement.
{"formula": "Ba2CoN2", "space_group": "C2/m", "property": "altermagnetism and spin splitting", "method": {"name": "r²SCAN", "program": "dft", "known_error": "Its classing of a given order agreed with a second analysis for all 137 antiferromagnets in our tests, so it is as sure as the calculated order and structure."}, "notes": ["These values belong to the calculated collinear order, which may well not be the real one, and another order would have others.", "The remaining notes are on the crystal's structure and ground state.", "r²SCAN can choose the wrong magnetic order, or give one to a crystal that really has none."], "caution": "The crystal's structure or ground state is in some doubt; see the notes after the results.", "structure": {"cell": {"a": 11.787, "b": 5.692, "c": 7.65, "beta": 127.31}, "sites": [["Ba", "4i", 0.0659, 0, 0.3018], ["Ba", "4i", 0.3142, 0, 0.908], ["Co", "4i", 0.3743, 0, 0.3737], ["N", "4i", 0.194, 0, 0.1138], ["N", "4i", 0.4779, 0, 0.6701]], "relaxed_in": "r²SCAN", "starting_structure": "a calculated one from the Alexandria database"}, "values": {"is_altermagnet": false, "largest_spin_moment_within_a_sphere_μB": 1.57}, "ground_state": {"method": "r²SCAN", "program": "dft", "energy_above_hull_meV_per_atom": 45, "magnetic_order": "antiferromagnetic"}, "notes_on_the_results": {"notes": ["In the calculated order, spins are opposed in all of the Co–Co pairs at 2.36 Å. The real crystal's pattern can be another.", "It isn't an altermagnet, since an inversion takes one spin's atoms to the other's, which makes the two spins' bands the same at every k-point. None of the orders that were searched is one.", "The remaining notes are on the crystal's structure and ground state.", "Another structure of this formula, one from the Materials Project in space group I4/mmm, lies 20 meV per atom below the crystal.", "Calculated moments can open a gap as narrow as this crystal's in one that is really a metal, as r²SCAN's do in TaSe₂, though a real gap may also be wider."]}}